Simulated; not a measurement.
{"formula": "ScSb3Te6", "space_group": "R-3m", "property": "a calculation that gave no result", "of": {"calculation": "a core-hole calculation", "settings": {"element": "Sc", "functional": "hse06"}}, "method": {"name": "a core-hole calculation in HSE06, for the crystal as relaxed in r²SCAN+rVV10", "program": "dft"}, "notes": ["The remaining notes are on the crystal's structure and ground state.", "Without spin–orbit coupling, a narrow gap in r²SCAN+rVV10 of a compound of Sb, Te, Hg or Tl can be too wide as well as too narrow."], "structure": {"cell": {"a": 8.486, "c": 31.159}, "sites": [["Sc", "6c", 0, 0, 0.3897], ["Sb", "18h", 0.166, 0.834, 0.9348], ["Te", "3a", 0, 0, 0], ["Te", "6c", 0, 0, 0.2133], ["Te", "9e", 0.5, 0, 0], ["Te", "18h", 0.1575, 0.8425, 0.5524]], "relaxed_in": "r²SCAN+rVV10", "starting_structure": "an ordered model of a disordered alloy, made by putting other elements into a structure from the Materials Project or the Crystallography Open Database and relaxing it with the learned potential PET-OMat"}, "ground_state": {"method": "r²SCAN+rVV10", "program": "dft", "energy_above_hull_meV_per_atom": 8, "magnetic_order": "none"}, "notes_on_the_results": {"notes": ["The DFT code gave no binding energy, since with the hole the supercell's moments or occupations changed by more than it allows for a hole."]}, "run_times": {"this_calculation": ["HSE06 single point (20 atoms, 16 k-points): 49 s on 16 vCPUs (AMD EPYC).", "r²SCAN DFPT permittivity and Born charges with their ground state (20 atoms, 108 k-points, 256-point k-mesh for the density and further k-points of its own for the field's response): 7.6 min on 16 vCPUs (AMD EPYC).", "pydefect, image-charge correction: 2 s on 4 vCPUs (AMD EPYC).", "HSE06 ΔSCF core-level binding energy from a ground state and a spin-polarised core-hole run, with its final state rejected (80 atoms, 4 k-points): 3.2 h on 32 vCPUs (Intel Xeon).", "Together these used 103 vCPU-hours."]}}